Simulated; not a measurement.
{"formula": "LaRhGa2", "space_group": "Cmcm", "property": "relaxed structure and formation energy", "method": {"name": "r²SCAN", "program": "dft", "known_error": "On alloys and other crystals with few anions or none in our tests, it missed measured formation enthalpies by 0.05 eV per atom and volumes by 1.5% on average. Its competing phases and elements may have used any of our builds. Put on one zero, their energies agreed within 0.13 meV per atom in nine of ten, but about one magnetic run in fifty ended in another state."}, "notes": ["A learned potential took the relaxation's first steps, and DFT finished it. No distortion of lower symmetry was looked for, except any that an order of spins or orbitals brings, so the crystal may be unstable against one.", "The hull is built from a list of measured and predicted phases of these elements, in the same method. Most of those were relaxed by a learned potential and then loosely by DFT, which in a few left the potential's cell as it was.", "In our tests the cohesive energies of 22 transition metals missed by 0.4 eV per atom on average, and a compound carries its elements' errors in proportion.", "The states at the Fermi level are averaged over about 0.1 eV.", "The formation energy is relative to double hcp La, fcc Rh and α-Ga.", "Our list of phases has no other structure of this formula, so none was compared."], "structure": {"cell": {"a": 4.255, "b": 10.371, "c": 7.281}, "sites": [["La", "4c", 0, 0.0621, 0.25], ["Rh", "4c", 0, 0.7923, 0.25], ["Ga", "8f", 0, 0.3404, 0.0544]], "relaxed_in": "r²SCAN", "before_relaxation": {"source": "a guess, made by putting other elements into another crystal's structure, and relaxing or resizing it with learned potentials", "space_group": "Cmcm", "cell": {"a": 4.247, "b": 10.475, "c": 7.191}, "sites": [["La", "4c", 0, 0.0619, 0.25], ["Rh", "4c", 0, 0.7924, 0.25], ["Ga", "8f", 0, 0.3405, 0.0551]]}}, "values": {"formation_energy_eV_per_atom": -0.814, "energy_above_hull_meV_per_atom": 56, "cohesive_energy_eV_per_atom": 4.58, "band_gap_eV": 0.0, "states_at_fermi_level_per_eV_per_atom": 0.51, "unenhanced_sommerfeld_coefficient_mJ_per_K2_per_mol_of_atoms": 1.21, "density_g_per_cm3": 7.88, "volume_Å3_per_atom": 20.08, "magnetic_order": "none", "dimensions_of_bonding": 3, "is_polar": false, "nearest_neighbours_Å": {"Rh–Ga": 2.61, "La–Rh": 2.8}, "neighbours": {"La": "3 Rh (1 at 2.80 and 2 at 3.20 Å), 10 Ga (2 at 3.22, 4 at 3.23 and 4 at 3.44 Å) and 2 La at 3.86 Å", "Rh": "6 Ga at 2.61 Å and 3 La (1 at 2.80 and 2 at 3.20 Å)", "Ga": "3 Rh at 2.61 Å, 3 Ga (1 at 2.85 and 2 at 2.94 Å) and 5 La (1 at 3.22, 2 at 3.23 and 2 at 3.44 Å) [1 more Ga at 3.40 Å]"}, "lowest_mixture_of_other_formulas": [{"formula": "LaRh2Ga2", "space_group": "I4/mmm", "share_of_atoms": 0.625, "formation_energy_eV_per_atom": -0.9, "structure_is_from": "OQMD"}, {"formula": "LaGa2", "space_group": "P6/mmm", "share_of_atoms": 0.375, "formation_energy_eV_per_atom": -0.819, "structure_is_from": "the Materials Project"}], "energy_above_that_mixture_meV_per_atom": 56}, "notes_on_the_results": {"notes": ["The relaxed crystal is itself among the listed phases, one built by analogy with a form of LaRhIn₂.", "No lower state came from starting with parallel or opposed spins."]}, "run_times": {"relaxation_and_ground_state": ["The learned potential PET-MAD, first guess at the structure, which DFT may not use (8 atoms): 14 s on 4 vCPUs (AMD EPYC).", "r²SCAN single point, 8 runs (8 atoms): from 15 s (240 k-points, light settings) to 39 s (240 k-points, spin-polarised, light settings) on 4 vCPUs (Intel Xeon), summing to 3.3 min.", "r²SCAN single point, 4 runs (16 atoms, spin-polarised, light settings): from 13 s (120 k-points) to 32 s (150 k-points) on 16 vCPUs, summing to 77 s.", "r²SCAN relaxation, 2 runs (8 atoms): 8 s (240 k-points, 7 steps) and 18 s (540 k-points, 8 steps) on 16 vCPUs (AMD EPYC).", "r²SCAN single point with band energies (8 atoms, 288 k-points, bands at 244 k-points): 14 s on 16 vCPUs (Intel Xeon).", "Together these used 45 vCPU-minutes."]}}